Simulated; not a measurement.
{"formula": "Y2MgTe4", "space_group": "C2/m", "property": "electric field gradients and quadrupole couplings", "method": {"name": "r²SCAN+rVV10", "program": "dft", "known_error": "In our tests on 74 crystals, 83 quadrupole couplings of various elements lay typically 10% from the measured ones, and within 25% four times in five, though small ones can be far off."}, "notes": ["The gradients are for atoms at rest. Vzz is the tensor's principal value of largest size. A coupling is the size of eQVzz/h, for the isotope's tabulated quadrupole moment Q (Stone, IAEA, INDC(NDS)-0833, 2021). A site's number counts its element's sites in the structure's order.", "Spin–orbit coupling is left out, which can move the gradients at and beside Te. In our tests it moved some heavy elements' by next to nothing, and Bi's in Bi₂Se₃ by over half.", "The remaining notes are on the crystal's structure and ground state.", "The gap in r²SCAN+rVV10 is typically 20 to 30% too narrow, by our tests.", "With spin–orbit coupling a gap in r²SCAN+rVV10 is usually too narrow, so it needn't be nearer the real one than the gap without."], "caution": "Some of these results are doubtful; see the notes after them.", "values": {"sites": {"Y": {"Vzz_1e21_V_per_m2": -0.9, "asymmetry": 0.56}, "Mg": {"Vzz_1e21_V_per_m2": -0.63, "asymmetry": 0.41, "Vzz_axis": "at 14° to its shortest bond (to Te)", "isotope": "25Mg", "quadrupole_coupling_size_MHz": 3.01, "highest_NQR_line_MHz": 0.875}, "Te1": {"Vzz_1e21_V_per_m2": 8.24, "asymmetry": 0.85}, "Te2": {"Vzz_1e21_V_per_m2": -8.87, "asymmetry": 0.46}}}, "structure": {"cell": {"a": 15.713, "b": 4.3, "c": 7.508, "beta": 118.04}, "sites": [["Y", "4i", 0.2622, 0, 0.2751], ["Mg", "2a", 0, 0, 0], ["Te", "4i", 0.1145, 0, 0.4374], ["Te", "4i", 0.3733, 0, 0.0292]], "relaxed_in": "r²SCAN+rVV10", "starting_structure": "a calculated one from the Alexandria database"}, "ground_state": {"method": "r²SCAN+rVV10", "program": "dft", "energy_above_hull_meV_per_atom": 14, "magnetic_order": "none"}, "notes_on_the_results": {"notes": ["Where the asymmetry is near 1, Vzz's sign and axis say little."]}, "run_times": {"this_property": ["r²SCAN+rVV10 single point with electric field gradients (7 atoms, 200 k-points): 19 s on 4 vCPUs (AMD EPYC)."]}}